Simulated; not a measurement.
{"formula": "Li5La5Si4N12", "space_group": "P-4b2", "property": "point defect", "of": {"defect": "Si vacancy"}, "method": {"name": "HSE06 supercell at one k-point, with the atoms held where r²SCAN left them after a search in PBEsol, and corrected for its size", "program": "VASP 6.6.1, with our DFT code for the band gap and the permittivities, and pydefect 0.10.1 for the correction"}, "notes": ["Charges from +4 to −4 were calculated, in a supercell of 104 atoms whose images lie 11.2 Å apart. There, at one mean-value k-point, away from Γ, VASP relaxed 74 defect structures with PBEsol, and then, with r²SCAN, the best at each charge that the defect held. A relaxation stops, often at its first step in the second functional, once it is predicted to gain under 4 meV more in the first or 8 meV in the second, and that gain is counted. One that runs out of steps may have up to 50 meV left. The size correction (after Kumagai and Oba) uses a static permittivity of 17.3 to 18.5 by axis.", "At a charge of −2 or above, the vacancy's holes can bond the anions around it in many ways. So further starting structures brought those anions together, or moved one towards the empty site. The most promising new structures, if any, were also relaxed in r²SCAN, and count where it finds them clearly lower. A still lower one isn't ruled out. Much of the conduction-band bottom lies on La, whose 4f levels r²SCAN misplaces, so the defect's levels are less sure than usual.", "Only the nearest neighbours are listed, so longer bonds may be left out.", "The remaining notes are on the crystal's structure and ground state.", "The gap in r²SCAN is typically 20 to 30% too narrow, by our tests."], "caution": "Some of these results are doubtful; see the notes after them.", "values": {"host_band_gap_eV": 3.54, "stable_charges": null, "transition_levels": [{"charges": "+4/+2", "above_valence_band_eV": null, "below_conduction_band_eV": null}, {"charges": "+2/+1", "above_valence_band_eV": 1.65, "below_conduction_band_eV": 1.89}, {"charges": "+1/-2", "above_valence_band_eV": null, "below_conduction_band_eV": null}, {"charges": "-2/-4", "above_valence_band_eV": null, "below_conduction_band_eV": null}]}, "structure": {"cell": {"a": 11.043, "c": 5.586}, "sites": [["Li", "2c", 0, 0.5, 0], ["Li", "8i", 0.1153, 0.293, 0.1443], ["La", "2d", 0, 0.5, 0.5], ["La", "8i", 0.1178, 0.8773, 0.2672], ["Si", "8i", 0.1105, 0.7323, 0.7628], ["N", "4g", 0.2128, 0.7128, 0], ["N", "4h", 0.1722, 0.6722, 0.5], ["N", "8i", 0.0301, 0.3325, 0.8051], ["N", "8i", 0.1062, 0.8909, 0.734]], "relaxed_in": "r²SCAN", "starting_structure": "a calculated one from the Materials Project"}, "ground_state": {"method": "r²SCAN", "program": "our DFT code", "energy_above_hull_meV_per_atom": 0, "magnetic_order": "none"}, "notes_on_the_results": {"notes": ["VASP then ran HSE06 on nine of the defect's structures and on the perfect cell, with the atoms held. Those are the states that were stable in r²SCAN or might become so, and the hybrid hasn't tested any other charge. The valence-band top is the perfect cell's highest level, moved by r²SCAN's step from its k-point to the true top, and the gap of 3.5 eV is HSE06's by our DFT code.", "The study in r²SCAN has these doubts. At a charge of +4, but for the move of the valence-band top to HSE06's, holes are bound hardly more deeply than in the perfect crystal, if at all, and may lie on the host. So that charge isn't counted. The closed shell at a charge of 0 came out unstable beside a stable open one, from whose structure it wasn't started. So a lower form or spin of it may have been missed, and its energy and levels aren't settled. That charge may be the lowest in mid-gap, so the energy there isn't settled. Whether a charge more positive than +2 is stable isn't known, since that turns on an energy that this method can't give. The hybrid ran only on its structures, so a level beside a charge of +4 and 0 isn't settled here either.", "A hybrid can put a charge's structures and spins in another order than r²SCAN does, and tends to favour bonds between anions. So any other one that r²SCAN had relaxed was to be repeated too, if by r²SCAN's differences of energy it would come within 0.2 eV of being stable in HSE06, or within 0.8 eV where it has more such bonds than r²SCAN's choice. That added two runs, at a charge of +2 and −1, but none of them changes the stable states.", "The level (+4/+2) isn't settled, and came out 0.97 eV above the valence-band top and 2.57 eV below the conduction-band bottom. It takes more than one electron at once (negative U), and there the charge +3 lies 0.46 eV higher. (+2/+1) lies 1.65 eV above the valence-band top and 1.89 eV below the conduction-band bottom.", "At a charge of −4, its 4 nearest N (at first 1.73 to 1.76 Å away) move by 0.2 to 0.4 Å outwards. At a charge of −2, one N atom nearby moves 1.9 Å, and then has 1 N at 1.49 Å. At a charge of +1, with one unpaired electron and 51% of the atoms' spin on one N, one N atom nearby moves 1.9 Å, into the empty site, and then has 2 N at 1.38 to 1.43 Å. At a charge of +2, one N atom nearby moves 1.9 Å, into the empty site, and then has 2 N at 1.31 to 1.36 Å. At a charge of +4, one N atom nearby moves 1.8 Å, into the empty site, and then has 2 N at 1.35 Å, while one other N atom moves 1.8 Å towards the site, and 4 atoms have between them formed 3 N–N bonds of 1.35 Å.", "At a charge of +2, HSE06 leaves a force of 1.1 eV/Å, net of any in the perfect cell, on an atom, so that state might gain up to some tenths of an eV by relaxing.", "HSE06 often makes so wide a gap too narrow, by a few tenths of an eV or, in the widest, by over 2 eV, so levels may lie further from one edge or both than is given, and one just inside the true gap may be missed.", "Separate calculations, on this crystal or similar ones, suggest that, at a charge of −2, −3 or −4, the vacancy may have a lower structure than this search found, in which an atom of another element has left its own site for the empty one. So the values that this is estimated to change most aren't given, and others may be off by some tenths of an eV. The other values and notes are for the structures that were found, which may persist behind a barrier that wasn't calculated."], "on_the_method": {"known_error": "This sort of defect wasn't checked systematically, but donors' levels deeper than 0.1 eV were 0.3 eV from measured ones on average, and anion vacancies' 0.5 eV."}}, "run_times": {"this_property": ["Our DFT code, r²SCAN single point (52 atoms, 12 k-points): 20 s on 4 vCPUs (Intel Xeon).", "Our DFT code, HSE06 single point with band energies (52 atoms, 12 k-points, bands at 2 k-points): 3.7 min on 32 vCPUs (Intel Xeon).", "Our DFT code, r²SCAN single point with band energies (52 atoms, 32 k-points, bands at 4 k-points): 20 s on 16 vCPUs (Intel Xeon).", "Our DFT code, r²SCAN DFPT Γ-point phonons, permittivity and Born charges with their ground state (52 atoms, 24 k-points, further k-points of its own for the field's response): 1.8 min on 16 vCPUs (AMD EPYC).", "pydefect, finite-size charge corrections, 83 runs: 1 to 3 s each on 4 vCPUs, summing to 3.1 min.", "Its runs, timed or not, include those on the perfect crystal, and the semilocal search for the defect's structures."]}}